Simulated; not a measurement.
{"material": "amorphous SiO₂/largely crystalline HfO₂ with an oxide layer of 75% Sr and 25% Al", "family": "dipole layers between amorphous silica and largely crystalline hafnia", "design": {"dopant": "Al", "codopant": "Sr", "share": 75}, "added_cations_1e14_per_cm2": {"Al": 1.81, "Sr": 5.44}, "method": "Learned potentials made this structure. NEP89 quenched the two films, and PET-MAD relaxed them, and then, with every mass set to 25 u, melted the middle of the stack at 5000 K, held it at 3200 K for 4.5 ps, cooled it to 1400 K in 9 ps and then to 100 K, and relaxed it. r²SCAN at 500 eV (PAW, Γ point, dipole correction) then relaxed it for up to 12 steps, towards 0.12 eV/Å. Atoms tagged 0 stayed where the potentials put them, and those tagged 2 moved as one body. The undoped stacks' and crystalline oxides' values were calculated beforehand in the DFT code, with the same PAW files. A threshold shift is the vacuum step of a blank, which is the same stack with a layer of HfO₂, less this stack's.", "check_against_measurements": "This method missed its check: for six elements, differences between mean shifts were 0.32 V off, where 0.25 was allowed and predicting no change gives 0.44. That supports a large change's direction, and not its size. The other quantities are unchecked. Measured with Al alone, in other stacks: +40 mV for each 10¹⁴/cm² (Suarez-Segovia et al., IEEE Electron Device Letters), and +0.12 V for 0.56 nm of its oxide (Zheng et al., IEEE Transactions on Electron Devices, 2022). Measured with Sr alone, in other stacks: the most negative of five caps of unknown dose (Kirsch et al., Applied Physics Letters, 2008), whose shifts were 0.25 to 0.6 V in size (Sivasubramani et al., VLSI Symposium 2007).", "limits": "There is no silicon channel, gate metal or fixed charge, and the layer was put at the interface by hand. The potentials have no explicit long-range electrostatics. PET-MAD's energies favour large dipoles more than r²SCAN's do, so it probably exaggerates differences between layers. The slab's free faces can set its gap. The melt's height is fixed by an assumed volume for each oxide, which the added thickness mostly repeats.", "note": "This is one small glass. Its step scatters from glass to glass by 0.6 to 1.2 V, depending on the layer, so only the mean of many is a prediction. A state's shares are as the DFT code divides it among the atoms, and another division would give other shares.", "zero_of_the_shifts": "The blank only adds HfO₂ to HfO₂, which should shift nothing, yet its vacuum step lies 0.26 ± 0.05 V from that of the stack with no layer, for an unknown cause. So the zero of these shifts is unsure by about that much, and those from the blank were mostly more negative than the measured ones.", "threshold_shift_of_all_cells_V": {"mean": -0.864, "standard_error": 0.083, "cells": 128, "mean_from_the_stack_with_no_layer": -0.599}, "r2SCAN": {"vacuum_step_hafnia_less_silica_eV": -1.423, "slab_gap_eV": 3.847, "highest_filled_state_shares": {"Si": 0.04, "O": 0.94, "Hf": 0.01, "Sr": 0.01, "Al": 0.0}, "lowest_empty_state_shares": {"Si": 0.0, "O": 0.45, "Hf": 0.51, "Sr": 0.03, "Al": 0.0}, "threshold_shift_V": 0.572, "largest_force_left_eV_per_angstrom": 1.524, "dopants": {"Al": {"effective_coordination_number": 3.98, "oxygen_bond_angstrom": 1.761, "share_of_its_oxygens_on_Si": 0.5, "share_of_its_oxygens_on_Hf": 0.5}, "Sr": {"effective_coordination_number": 5.3, "oxygen_bond_angstrom": 2.532, "share_of_its_oxygens_on_Si": 0.45, "share_of_its_oxygens_on_Hf": 0.59}}, "Si_O_Si_bridges": 44, "oxygens_on_one_Si": 9, "O_O_bonds": 0}, "structure_from_the_learned_potentials": {"cell_angstrom": [10.5, 10.5, 29.0], "elements": "Si O Si O O O O O O Si O O O O Si Si O Si O Si O O O O Si O Si Si O O Si O O Si Si Si O O O Si O Si O O O Si Si Si Si O O O O O O O O O O O Si Si O O Si O O Si O O O O O O O Hf Hf O O Hf O O O Hf O O Hf O Hf O O Hf O Hf O O Hf Hf O O Hf O O Hf O O O O Hf Hf Hf O O O O O Hf O Hf O O O O O O O O Hf Hf O O O Hf Hf Hf O O O O O O Hf Hf O Sr Al Sr Sr O O Sr O O O O O O Sr Al Sr O", "tags": "00010100001101010001111001111001111101100101001000011001000111011110001111212111112121212121211111221211212122221112212222211211122122121222122211111111111111111", "positions_angstrom": [[9.522, 5.212, 6.508], [1.116, 10.161, 7.719], [8.882, 2.516, 6.502], [3.658, 1.189, 12.014], [2.77, 6.05, 5.676], [6.273, 1.428, 13.41], [8.828, 3.955, 5.724], [6.67, 3.954, 9.074], [2.35, 8.626, 5.794], [1.227, 9.735, 6.129], [0.097, 5.328, 12.032], [8.913, 8.11, 12.945], [7.623, 1.512, 6.234], [4.727, 8.262, 10.219], [9.323, 7.994, 6.448], [3.351, 4.501, 9.259], [2.025, 3.406, 5.413], [4.542, 7.228, 8.959], [2.175, 1.933, 7.464], [2.475, 0.268, 11.448], [8.912, 0.967, 10.76], [0.506, 1.738, 9.387], [2.557, 9.392, 12.358], [5.944, 7.46, 8.14], [6.15, 8.318, 6.76], [0.91, 0.68, 11.748], [8.244, 7.016, 11.984], [9.99, 7.702, 9.584], [2.602, 0.271, 9.795], [8.635, 5.38, 7.876], [1.447, 2.0, 6.007], [7.148, 9.539, 10.478], [6.195, 2.325, 10.994], [5.965, 8.692, 11.205], [9.283, 4.229, 11.852], [10.427, 1.642, 10.888], [1.71, 0.561, 5.286], [4.19, 3.152, 9.546], [1.144, 9.762, 14.634], [3.375, 7.465, 6.244], [9.518, 6.581, 5.666], [6.541, 2.789, 12.522], [7.717, 8.217, 6.34], [4.338, 5.767, 9.611], [3.365, 7.484, 7.87], [2.111, 4.739, 6.39], [1.39, 5.827, 11.152], [8.258, 4.146, 8.851], [6.875, 0.624, 7.401], [3.033, 4.495, 7.685], [9.944, 7.774, 7.954], [5.472, 9.478, 12.488], [10.391, 2.961, 11.769], [5.924, 9.937, 6.853], [8.842, 2.826, 8.099], [9.803, 9.285, 9.95], [4.935, 7.755, 5.789], [0.576, 4.932, 6.888], [10.242, 9.147, 5.76], [0.855, 7.008, 10.101], [8.473, 10.19, 9.814], [5.741, 2.704, 9.498], [5.98, 1.523, 8.393], [8.772, 7.018, 10.423], [2.608, 9.452, 14.016], [8.885, 4.31, 10.287], [6.603, 7.278, 11.779], [1.67, 0.915, 8.616], [10.326, 1.927, 6.13], [8.086, 10.448, 8.246], [2.045, 4.652, 10.191], [2.384, 6.363, 12.257], [1.601, 6.105, 16.119], [6.812, 1.287, 17.694], [1.379, 4.669, 23.709], [9.892, 10.118, 19.519], [8.384, 6.114, 22.179], [0.405, 8.389, 18.826], [8.298, 8.765, 19.541], [9.234, 7.285, 18.371], [8.929, 7.565, 16.434], [1.335, 0.106, 20.017], [6.627, 2.278, 21.703], [10.064, 4.362, 19.772], [1.373, 2.225, 23.647], [2.893, 7.327, 18.056], [3.128, 3.521, 23.286], [1.175, 5.804, 20.067], [6.629, 3.528, 23.29], [1.008, 3.533, 18.718], [4.882, 9.92, 23.706], [4.753, 3.827, 16.78], [10.126, 7.521, 21.688], [4.793, 0.252, 18.055], [9.636, 0.312, 17.7], [3.766, 10.49, 14.496], [6.865, 2.076, 19.541], [2.51, 8.882, 19.34], [6.632, 10.248, 21.893], [8.385, 9.926, 23.704], [6.805, 5.128, 18.942], [3.132, 4.992, 21.894], [2.96, 7.92, 14.524], [6.252, 8.14, 19.639], [10.129, 10.247, 21.882], [3.448, 4.75, 17.889], [3.127, 2.271, 21.698], [7.08, 6.998, 18.081], [4.882, 0.862, 22.184], [10.132, 8.775, 23.272], [1.38, 0.859, 22.171], [10.121, 2.275, 21.692], [4.105, 5.05, 15.36], [4.073, 1.965, 17.14], [8.488, 5.981, 20.024], [8.38, 2.233, 23.655], [4.882, 6.11, 22.182], [8.213, 3.574, 19.318], [3.134, 8.773, 23.276], [6.642, 7.526, 21.697], [3.136, 7.519, 21.693], [3.134, 10.244, 21.885], [4.876, 4.672, 23.714], [4.489, 9.104, 19.714], [6.022, 9.208, 17.746], [1.382, 7.478, 23.642], [5.036, 1.092, 19.872], [1.631, 5.586, 18.044], [7.023, 8.249, 16.278], [8.392, 7.482, 23.654], [6.631, 4.999, 21.9], [5.531, 3.592, 19.105], [8.38, 0.866, 22.177], [1.381, 6.106, 22.175], [3.552, 6.844, 16.078], [4.875, 2.228, 23.66], [8.416, 0.905, 20.133], [4.887, 7.479, 23.652], [8.381, 4.676, 23.711], [10.131, 4.993, 21.89], [5.42, 6.301, 19.935], [6.637, 8.776, 23.282], [10.128, 3.522, 23.282], [1.383, 9.92, 23.697], [0.516, 7.173, 14.054], [8.248, 0.818, 16.652], [3.186, 2.915, 19.492], [1.185, 0.842, 16.405], [5.469, 7.375, 15.49], [7.623, 10.005, 15.619], [8.607, 0.221, 13.485], [10.016, 5.461, 18.024], [5.827, 4.014, 13.236], [8.181, 3.065, 12.646], [2.896, 10.096, 17.832], [8.33, 5.493, 12.636], [8.964, 1.924, 15.518], [7.96, 4.04, 14.968], [4.809, 0.464, 13.131], [4.63, 6.07, 12.971], [6.599, 4.569, 16.956]]}, "structure_after_r2SCAN": {"cell_angstrom": [10.5, 10.5, 29.0], "elements": "Si O Si O O O O O O Si O O O O Si Si O Si O Si O O O O Si O Si Si O O Si O O Si Si Si O O O Si O Si O O O Si Si Si Si O O O O O O O O O O O Si Si O O Si O O Si O O O O O O O Hf Hf O O Hf O O O Hf O O Hf O Hf O O Hf O Hf O O Hf Hf O O Hf O O Hf O O O O Hf Hf Hf O O O O O Hf O Hf O O O O O O O O Hf Hf O O O Hf Hf Hf O O O O O O Hf Hf O Sr Al Sr Sr O O Sr O O O O O O Sr Al Sr O", "tags": "00010100001101010001111001111001111101100101001000011001000111011110001111212111112121212121211111221211212122221112212222211211122122121222122211111111111111111", "positions_angstrom": [[9.522, 5.212, 6.508], [1.116, 10.161, 7.719], [8.882, 2.516, 6.502], [3.712, 1.134, 12.08], [2.77, 6.05, 5.676], [6.39, 1.158, 13.289], [8.828, 3.955, 5.724], [6.67, 3.954, 9.074], [2.35, 8.626, 5.794], [1.227, 9.735, 6.129], [0.095, 5.274, 11.99], [8.798, 8.112, 12.679], [7.623, 1.512, 6.234], [4.674, 8.277, 10.181], [9.323, 7.994, 6.448], [3.342, 4.477, 9.244], [2.025, 3.406, 5.413], [4.542, 7.228, 8.959], [2.175, 1.933, 7.464], [2.517, 0.265, 11.429], [8.915, 0.936, 10.726], [0.496, 1.751, 9.358], [2.618, 9.376, 12.29], [5.944, 7.46, 8.14], [6.15, 8.318, 6.76], [0.945, 0.672, 11.672], [8.174, 6.95, 11.798], [9.967, 7.666, 9.558], [2.651, 0.327, 9.779], [8.635, 5.38, 7.876], [1.447, 2.0, 6.007], [7.116, 9.512, 10.43], [6.184, 2.392, 11.047], [5.954, 8.624, 11.132], [9.251, 4.197, 11.849], [10.429, 1.631, 10.857], [1.71, 0.561, 5.286], [4.207, 3.156, 9.569], [1.028, 10.253, 14.267], [3.375, 7.465, 6.244], [9.518, 6.581, 5.666], [6.587, 2.606, 12.615], [7.717, 8.217, 6.34], [4.349, 5.745, 9.588], [3.365, 7.484, 7.87], [2.111, 4.739, 6.39], [1.379, 5.822, 11.124], [8.258, 4.146, 8.851], [6.875, 0.624, 7.401], [3.033, 4.495, 7.685], [9.944, 7.774, 7.954], [5.476, 9.283, 12.465], [10.337, 2.906, 11.78], [5.924, 9.937, 6.853], [8.842, 2.826, 8.099], [9.775, 9.232, 9.979], [4.935, 7.755, 5.789], [0.576, 4.932, 6.888], [10.242, 9.147, 5.76], [0.82, 6.965, 10.058], [8.457, 10.153, 9.798], [5.759, 2.696, 9.523], [5.98, 1.523, 8.393], [8.728, 6.912, 10.266], [2.46, 9.507, 13.957], [8.906, 4.234, 10.272], [6.546, 7.152, 11.56], [1.67, 0.915, 8.616], [10.326, 1.927, 6.13], [8.086, 10.448, 8.246], [2.055, 4.628, 10.194], [2.396, 6.434, 12.148], [1.222, 5.777, 15.519], [6.482, 0.956, 16.838], [0.981, 4.219, 22.905], [9.519, 9.594, 18.827], [7.986, 5.664, 21.375], [0.049, 7.919, 18.074], [7.938, 8.267, 18.8], [8.907, 6.791, 17.653], [8.609, 7.014, 15.677], [0.945, -0.282, 19.245], [6.23, 1.829, 20.899], [9.692, 3.836, 18.983], [0.975, 1.776, 22.842], [2.587, 6.881, 17.482], [2.73, 3.072, 22.481], [0.758, 5.299, 19.291], [6.231, 3.078, 22.485], [0.716, 3.041, 17.922], [4.484, 9.47, 22.901], [4.479, 3.529, 15.445], [9.728, 7.071, 20.884], [4.458, 0.004, 16.868], [9.286, -0.148, 17.071], [3.908, 10.2, 14.496], [6.47, 1.631, 18.736], [2.23, 8.57, 18.582], [6.234, 9.798, 21.088], [7.987, 9.476, 22.899], [6.382, 4.703, 18.238], [2.734, 4.542, 21.089], [2.421, 8.011, 14.584], [5.849, 7.742, 18.854], [9.731, 9.798, 21.078], [3.238, 4.394, 16.876], [2.729, 1.821, 20.894], [6.735, 6.592, 17.301], [4.484, 0.413, 21.379], [9.734, 8.325, 22.467], [0.982, 0.41, 21.367], [9.723, 1.825, 20.888], [3.445, 4.845, 14.375], [3.837, 1.81, 16.149], [8.148, 5.478, 19.228], [7.982, 1.783, 22.851], [4.484, 5.661, 21.378], [7.883, 3.096, 18.393], [2.736, 8.324, 22.472], [6.244, 7.077, 20.893], [2.738, 7.07, 20.889], [2.736, 9.794, 21.081], [4.478, 4.222, 22.909], [4.129, 8.614, 19.129], [5.594, 8.791, 16.934], [0.984, 7.028, 22.837], [4.658, 0.64, 18.827], [1.376, 5.116, 17.348], [6.71, 7.837, 15.543], [7.994, 7.033, 22.85], [6.233, 4.549, 21.096], [5.242, 3.212, 18.736], [7.982, 0.417, 21.373], [0.983, 5.656, 21.371], [3.223, 6.489, 15.5], [4.477, 1.779, 22.855], [7.997, 0.424, 19.348], [4.489, 7.029, 22.848], [7.984, 4.227, 22.906], [9.733, 4.543, 21.085], [5.014, 5.913, 19.154], [6.239, 8.326, 22.477], [9.73, 3.073, 22.477], [0.985, 9.47, 22.892], [0.196, 7.176, 13.899], [7.969, 0.444, 16.037], [3.007, 2.535, 18.647], [0.747, 1.077, 16.223], [5.173, 6.902, 14.717], [7.473, 9.59, 15.021], [8.968, 0.026, 13.238], [9.683, 4.944, 17.213], [5.722, 3.605, 13.535], [8.142, 3.101, 12.676], [2.601, 9.826, 17.111], [8.292, 5.481, 12.53], [8.907, 1.632, 15.164], [8.306, 3.981, 15.099], [4.886, 0.268, 13.089], [4.63, 5.69, 12.534], [6.152, 4.174, 16.277]]}, "run_times": ["melt and quench of 2 cells with the learned potential PET-MAD, 64 runs (161 atoms): 2,512 to 5,317 s each on 4 vCPUs (AMD EPYC, Intel Xeon).", "r²SCAN relaxation, 128 runs (161 atoms): 124 to 1,238 s each on 16 vCPUs (AMD EPYC, Intel Xeon).", "HSE06 single point, 4 runs (161 atoms): 548 to 778 s each on 16 vCPUs (AMD EPYC, Intel Xeon)."]}